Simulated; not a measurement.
{"formula": "Rb3Li2VF9", "space_group": "C2/m", "property": "orbital make-up of the electronic states", "method": {"name": "r²SCAN+U (U = 1 eV on V), with Löwdin's projections of the states", "program": "our DFT code", "known_error": "In our tests on eleven compounds of Cr to Ni, VASP's U, which acts on other orbitals than our DFT code's, gave the d states 1 to 9 points more of the valence edge, in one made the lowest empty state another band's, and moved the d states' centre up by up to 0.4 eV and the anion's p down by up to 0.6 in the five where those were compared, while another choice of orbitals often changes a share by 10 to 60% of itself."}, "notes": ["Our DFT code projects the states on free atoms' orbitals, made orthogonal by Löwdin's method, and our own script averages over energy, so counts and shares are approximate.", "A shell's centre is the mean energy of the middle 80% of its filled states, over all its element's atoms, and its marks are the means around their 10% and 90% points. Its count includes its share of the bonds, so a formally empty shell has one too.", "What a shell has below the lowest energy that is counted, as in the 2s bands of N, O and F, is left out, so its count can be short.", "Energies are from the valence-band top, and states are counted down to −12 eV, or −17 for Rb 4p. A shell may have gaps between its marks, so its centre is a mean and needn't be a level. Weight in a distant band can pull a mark far out, and the centre too.", "The U lowers the filled states of the shell that it acts on and raises the empty ones, so these figures depend on its size.", "The shares of the highest filled and the lowest empty state are means over any states that are degenerate with them. Those within 0.3 eV can differ, since a flatter band nearby can outweigh that state.", "The rest of the states lies in shells that aren't named, such as most elements' outer s, or in no orbital, as between the atoms. Most metals' empty p shells aren't projected on, so their neighbours' counts and shares take in part of that weight.", "These states are calculated without spin–orbit coupling, which would split Rb 4p.", "The remaining notes are on the crystal's structure and ground state.", "In our tests on five chlorides and bromides, the gap in r²SCAN with a U was up to 1.5 eV too narrow. We have tested no fluoride, whose gap may be several eV too narrow.", "r²SCAN+U can choose the wrong magnetic order, or give one to a crystal that really has none.", "A U can give moments to a compound with one d electron that really has none, as it does the metal SrVO₃, and VO₂, whose ions really pair.", "With a U, an order of the d orbitals can distort a crystal far more than it really does."], "caution": "The crystal's structure or ground state is in some doubt; see the notes after the results.", "structure": {"cell": {"a": 10.197, "b": 5.862, "c": 7.415, "beta": 90.76}, "sites": [["Rb", "2a", 0, 0, 0], ["Rb", "4i", 0.3317, 0, 0.6872], ["Li", "4i", 0.3339, 0, 0.0947], ["V", "2c", 0, 0, 0.5], ["F", "2b", 0, 0.5, 0], ["F", "4e", 0.25, 0.25, 0], ["F", "4i", 0.15, 0, 0.3579], ["F", "8j", 0.0728, 0.2257, 0.6421]], "relaxed_in": "r²SCAN+U (U = 1 eV on V)", "starting_structure": "a calculated one from the Alexandria database"}, "values": {"filled_shells": {"Rb 4p": {"electrons_per_atom": 6.0, "centre_eV": -8.46, "lower_mark_eV": -8.7, "upper_mark_eV": -7.9}, "V 3d": {"electrons_per_atom": 2.7, "centre_eV": -4.16, "lower_mark_eV": -5.7, "upper_mark_eV": 0.0}, "F 2p": {"electrons_per_atom": 5.7, "centre_eV": -3.25, "lower_mark_eV": -5.2, "upper_mark_eV": -1.5}}, "shares_within_0.3_eV_of_the_valence_band_top_percent": {"V 3d": 69, "F 2p": 29, "the rest": 2}, "shares_within_0.3_eV_of_the_conduction_band_bottom_percent": {"V 3d": 79, "F 2p": 19, "the rest": 2}, "shares_of_the_highest_filled_state_percent": {"V 3d": 68, "F 2p": 30, "the rest": 2}, "shares_of_the_lowest_empty_state_percent": {"V 3d": 79, "F 2p": 18, "the rest": 3}, "other_spins_edge_below_the_valence_band_top_eV": 1.18, "other_spins_edge_above_the_conduction_band_bottom_eV": 0.72, "top_and_bottom_have_opposite_spins": false}, "ground_state": {"method": "r²SCAN+U", "program": "our DFT code", "energy_above_hull_meV_per_atom": 21, "magnetic_order": "ferromagnetic", "kind_of_order_is_decided_in_this_method": false}, "notes_on_the_results": {"notes": ["The highest energy at which Rb 4p holds most of the states is −8.10 eV, and the next band begins 2.20 eV above that.", "The remaining notes are on the crystal's structure and ground state.", "The crystal's relaxation began in space group P-3m1 with 15 atoms in the primitive cell, and didn't keep that symmetry.", "The magnetic order is undecided, since the lowest states are too close to rank with confidence.", "The electrons with a U may settle in several states, and this is the lowest that a search found in this cell."]}, "run_times": {"this_property": ["Our DFT code, r²SCAN+U single point with density of states (15 atoms, 100 k-points, 968-point k-mesh for the density of states, spin-polarised): 29 s on 16 vCPUs (AMD EPYC)."]}}